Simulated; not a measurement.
{"formula": "GaSiPS", "space_group": "P3m1", "property": "one free layer's structure and bands, and the energy to peel it off the crystal", "method": {"name": "r²SCAN+rVV10, with HSE06 for the gap that is marked so", "program": "dft", "known_error": "In our tests its exfoliation energies lay within the wide scatter of measurements for three crystals and 35% under the one measurement for a fourth, the gaps of 11 monolayers were on average a fifth narrower than tunnelling spectra give on a substrate (which itself narrows them), and the ionisation energies of three dichalcogenides were within 0.15 eV of the usual values on a substrate, so that with the narrow gaps their affinities came out 0.4 to 0.6 eV too large, while wide-gap BN's ionisation energy was 1.5 eV too small. Those tests were all without HSE06."}, "notes": ["A layer's two faces differ, and the crystal's layers all point one way, so the free layer's energy includes that of the field across it, which the crystal lacks.", "The layer is polar, so its ionisation energies and affinities are for its lower face and then its upper one, by the heights in its structure.", "The layer's values leave out spin–orbit coupling.", "The layer was relaxed with about 14 Å of vacuum between its images, keeping its symmetry, and wasn't tested for distortions or unstable vibrations. Its cell is converged to about 0.3% by its stress, with any steps made between relaxations in fixed cells.", "The space group and the ground state are the bulk crystal's, as are the sizes of the errors in the later notes, though their warnings about the method hold for the layer too.", "The remaining notes are on the crystal's structure and ground state.", "The gap in r²SCAN+rVV10 is typically 20 to 30% too narrow, by our tests."], "caution": "Some of these results are doubtful; see the notes after them.", "structure": {"free_layer": {"layer_group_in_its_standard_setting": "p3m1", "cell": {"a": 3.557, "b": 3.557, "gamma": 120.0}, "columns": ["element", "x", "y", "height_Å"], "atoms": [["Ga", 0.0, 0.0, -1.15], ["Si", 0.0, 0.0, 1.241], ["P", 0.6667, 0.3333, 2.226], ["S", 0.3333, 0.6667, -2.226]], "relaxed_in": "r²SCAN+rVV10"}, "bulk_crystal": {"cell": {"a": 3.557, "c": 7.755}, "sites": [["Ga", "1a", 0, 0, 0], ["Si", "1a", 0, 0, 0.3084], ["P", "1b", "1/3", "2/3", 0.4357], ["S", "1c", "2/3", "1/3", 0.8618]], "relaxed_in": "r²SCAN+rVV10", "starting_structure": "a calculated one from the Alexandria database"}}, "values": {"exfoliation_energy_meV_per_Å2": 15.2, "exfoliation_energy_meV_per_atom": 42, "exfoliation_energy_from_a_better_stacking_meV_per_Å2": 16.3, "layer_band_gap_eV": 2.21, "layer_gap_is_direct": false, "layer_least_direct_gap_eV": 2.79, "layer_valence_top_at": "a point 0.3 of the way from Γ to K", "layer_conduction_bottom_at": "M", "layer_band_gap_hse06_eV": 2.7, "layer_ionisation_energy_eV": [6.06, 6.36], "layer_electron_affinity_eV": [3.86, 4.15], "layer_step_in_vacuum_level_eV": 0.29, "layer_magnetic_order": "none", "layer_thickness_between_outermost_nuclei_Å": 4.45, "layer_strain_when_freed_percent": 0.0, "layer_spacing_in_the_crystal_Å": 7.76, "shortest_contact_between_layers_Å": 3.89}, "ground_state": {"method": "r²SCAN+rVV10", "program": "dft", "energy_above_hull_meV_per_atom": 86, "magnetic_order": "none"}, "notes_on_the_results": {"notes": ["By an estimate from runs of rigid layers, the crystal would gain 1.1 meV/Å² by sliding its layers to another stacking.", "Where the edges lie is less sure than the gap, since other valleys may come close.", "In HSE06, by the DFT code, at the same positions and without spin–orbit coupling or a dipole correction, the layer's gap is 2.70 eV, indirect by 0.59 eV. The crystal's gap in HSE06 is 1.71 eV.", "The shortest contact between the crystal's layers is P–S, which may be partly a chemical bond, unlike those in the van der Waals crystals of our tests."]}, "run_times": {"this_property": ["r²SCAN+rVV10 single point, 7 runs (4 atoms): from 4 s (49 k-points, cell with vacuum) to 10 s (196 k-points) on 4 vCPUs (AMD EPYC), summing to 43 s.", "r²SCAN+rVV10 relaxation in a fixed cell, 2 runs (4 atoms, 49 k-points, cell with vacuum): 8 s (4 steps) and 10 s (5 steps) on 4 vCPUs (AMD EPYC).", "r²SCAN+rVV10 single point with band energies, 3 runs (4 atoms, 49 k-points, cell with vacuum): from 6 s (bands at 11 k-points) to 10 s (bands at 40 k-points) on 4 vCPUs (AMD EPYC), summing to 23 s.", "HSE06 single point with band energies (4 atoms, 98 k-points, bands at 3 k-points, cell with vacuum): 20 s on 16 vCPUs (AMD EPYC).", "HSE06 single point with band energies (4 atoms, 243 k-points, bands at 4 k-points): 16 s on 16 vCPUs (AMD EPYC).", "Together these used 15 vCPU-minutes."]}}